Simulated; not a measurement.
{"reaction": "[Y(H₂PO₄)(H₂O)₇]²⁺ ⇌ [Y(HPO₄)(H₂O)₇]⁺ + H⁺", "what": "Loss of a proton from Y(III) with 1 × phosphate, at a net charge of +2", "ligand": {"name": "phosphate", "as_a_neutral_molecule": "H₃PO₄", "SMILES_without_its_movable_protons,_and_with_its_donors_numbered": "[O-:1]P([O-:2])([O-:3])=[O:4]"}, "about": "An equilibrium in water at 25 °C and infinite dilution, of the sort that decides what wet etches, cleans and polishes dissolve and keep in solution. A complex here has one central atom, and is given in its lowest form found, with whatever number of bound waters that has. Ions and ligands are crossed to fill series, so many of these species would really precipitate, polymerise or react further, or form too slowly to be seen, and none of that is considered.", "series": ["Loss of a proton from M(III) with 1 × phosphate, at a net charge of +2", "Loss of a proton from Y(III) with 1 × L, at a net charge of +2", "Loss of a proton from Y(III) with n × phosphate, at a net charge of +3 − n", "Loss of a proton from Y(III) with 1 × phosphate, at a net charge of q"], "method": {"solvent": "There are two models of the water, both inside a continuum. The fuller one gives each solute 12 explicit outer waters, beyond any that are bound to its centre. The other has no outer waters. The continuum has no hydrogen bonds, and hydrates small or highly charged ions too weakly, so without outer waters a reaction that neutralises charge is often too favourable by many powers of ten.", "structures": "The learned potential OrbMol-v2, with a cheap continuum and corrections from DFT, searched the number of bound waters, the donors, the protons' places, the shape and the conformation. The lowest forms were then relaxed in B3LYP-D4 by PySCF, in C-PCM water with SMD's radii, with def2-SVP on H to F, def2-TZVP on heavier atoms (less the main groups' f functions), and diffuse functions on N, chalcogens and halogens. They were ranked by their free energy in ωB97M-V, the main method, less 8 kJ/mol for each bound water, which is our estimate of its gain from outer waters. The lowest was given outer waters, as were any close second and any likely form with one or two more bound waters, which may last only among outer ones. The lowest of those was then taken, by that method and the potential's vibrations, or by DFT's own where those were in doubt. It's used in every method. The model with no outer waters uses the form from which that cluster was begun, which needn't be its own lowest. Except under its clusters, a species is described below as it is with no outer waters.", "outer_waters": "The learned potential searched about 250 arrangements of the outer waters on that form, and B3LYP-D4 relaxed the whole of the likeliest cluster in which the solute keeps its protons and ligands. Its vibrations are from one-sided differences of DFT's forces, less the potential's estimate of their anharmonic error. A solute X has the chemical potential of X(H₂O)₁₂, less that of (H₂O)₁₂ at a twelfth of the liquid's concentration. One minimum so stands for the liquid's many arrangements. Bound waters may come off as it relaxes, which leaves more than 12 outer ones, and those further ones are subtracted at water's own chemical potential. The solute's conformation isn't searched again among the waters, so it may keep an inner hydrogen bond that they would really open. A free ligand, or an ion with only water's ligands, usually has the mean of two or three independent searches. Any CCSD(T) value with outer waters is ωB97M-V's, plus what CCSD(T) changes in the reaction without them, in which each proton is for this counted as H₃O⁺ less H₂O. There is none if a species has another form among the waters.", "free_energies": "All methods share the terms for nuclear motion: a rigid rotor with B3LYP-D4's unscaled harmonic vibrations, from differences of its forces, with Grimme's free-rotor entropy for modes under about 100 cm⁻¹. Small imaginary wavenumbers, which waters' nearly free turns often give, count as real. The terms include the spin's multiplicity and the symmetry number, which for a complex and its clusters is that of its donors on the nearest ideal polyhedron, halved if it's chiral and its ligand isn't. A linear complex has the whole molecule's, if that is larger. Other forms, conformers and orbital degeneracy aren't counted. Solutes are at 1 mol/L, and water is the pure liquid.", "energies": "Final energies are single points by PySCF, in the def2-TZVPD basis with density fitting, in SMD's continuum of water at 25 °C, with SMD18's radii for Br and I and at least 2 Å for each metal. Elements past Kr have def2's scalar-relativistic core potentials, and there is no other relativity, no spin–orbit coupling and no counterpoise correction. The second continuum is C-PCM, with 1.2 times the van der Waals radii (1.32 Å for H, and at least 2.4 Å for metals) and no surface tensions. The values in a vacuum are on the same structures. There most ions with two or more negative charges don't bind their last electrons, which only the basis holds in.", "water": "With outer waters, a water molecule's chemical potential is the step from (H₂O)₁₂ to (H₂O)₁₃, by the means of about 16 searches of each. Without them, it's that of one molecule in the continuum, at 55.34 mol/L.", "protons": "With outer waters, the proton's chemical potential is calculated, as the step from (H₂O)₁₂ to H⁺(H₂O)₁₂. Without them it isn't calculated: its hydration free energy is −1112.5 kJ/mol, which Tissandier and colleagues derived from measurements (as given by Kelly, Cramer and Truhlar, J. Phys. Chem. B 111, 408).", "properties": "Charges, spins and Wiberg's bond orders are of ωB97M-V's orbitals in SMD, in intrinsic atomic orbitals that are built on the free atoms' Hartree–Fock orbitals. The frontier levels are that calculation's too, where the lowest empty one is often a diffuse state, and the dipole is about the centre of mass.", "tests": "Of 464 species that were searched again with twice the starts, 13 came out over 14 kJ/mol lower with outer waters, which is 2.5 powers of ten in a constant, and 13 as much higher. The largest fall was 25 kJ/mol. Of 925 searches of outer waters on ions that had several, 1 ended over 25 kJ/mol above their middle one, or the lower of two. Such a stray is left out, but wouldn't be noticed in a complex with a ligand, which nearly always has only one. In 189 reactions with no outer waters, ωB97M-V/def2-QZVPPD was 2.9 kJ/mol from the main method on average (4.2% of their free energies' mean size). In 189 reactions with no outer waters, ωB97M-V by Psi4 was 0.9 kJ/mol from the main method on average (1.3% of their free energies' mean size).", "runs": "The runs below include those on rival forms, whose warnings needn't apply to the forms that are used."}, "results": [{"model": "with 12 outer waters", "equation": "[Y(H₂PO₄)(H₂O)₇]²⁺ ⇌ [Y(HPO₄)(H₂O)₇]⁺ + H⁺", "known_error": "Against 183 pKa values of complexes and oxoacids that were measured, or follow from measured constants, ωB97M-V's values with 12 outer waters were 1.6 powers of ten off on average (26% of their mean size), with a mean error of −0.3. The other methods' average misses were: PBE0-D3(BJ) 2.2, r²SCAN-D4 2.6, CCSD(T) 2.1 (on 81). Between like-charged cases that differ only in the ion or the ligand, the 1548 changes were off by 55% of their measured mean size, and 90% of the 1221 of a power of ten or more had the right sign. Within one oxidation state, the 563 changes were off by 80% of their measured mean size, and 85% of the 362 of a power of ten or more had the right sign. The check of ωB97M-V, whose marks were 2 powers of ten, 50% and 85%, was missed. For the 27 with this case's charges, the mean error was −0.4, with a standard deviation of 1.6. For the 10 with this ligand, the mean error was −2.0, with a standard deviation of 2.0. Too few have this ion to give an error for those.", "scatter": "Independent searches of one solute's outer waters scatter by about 6 kJ/mol, which here is a standard deviation of about 1.4 in the value.", "pKa": {"ωB97M-V": 0.8, "PBE0-D3(BJ)": -0.2, "r²SCAN-D4": -1.8}, "agreement": "The 3 methods differ in sign, and span 2.6. They share the structures and the model of the water, whose errors aren't in that spread."}, {"model": "with no outer waters", "equation": "[Y(H₂PO₄)(H₂O)₇]²⁺ + H₂O ⇌ [Y(HPO₄)(H₂O)₈]⁺ + H⁺", "known_error": "Against 184 pKa values of complexes and oxoacids that were measured, or follow from measured constants, ωB97M-V's values with no outer waters were 3.7 powers of ten off on average (61% of their mean size), with a mean error of −1.6. The other methods' average misses were: PBE0-D3(BJ) 3.7, r²SCAN-D4 3.6, LC-ωPBE-D3(BJ) 3.8, CCSD(T) 4.3 (on 98). Between like-charged cases that differ only in the ion or the ligand, the 1583 changes were off by 91% of their measured mean size, and 87% of the 1256 of a power of ten or more had the right sign. Within one oxidation state, the 564 changes were off by 118% of their measured mean size, and 85% of the 363 of a power of ten or more had the right sign. The check of ωB97M-V, whose marks were 2 powers of ten, 50% and 85%, was missed. For the 27 with this case's charges, the mean error was −3.1, with a standard deviation of 2.6. For the 10 with this ligand, the mean error was −1.8, with a standard deviation of 1.5. Too few have this ion to give an error for those.", "pKa": {"ωB97M-V": 4.1, "PBE0-D3(BJ)": 7.4, "r²SCAN-D4": 4.7, "LC-ωPBE-D3(BJ)": 7.8}, "agreement": "The 4 methods agree in sign, and span 3.7, or 90% of ωB97M-V's value. They share the structures and the model of the water, whose errors aren't in that spread.", "in_another_continuum": {"ωB97M-V in C-PCM": 1.5}}], "free_energy's_parts_kJ_per_mol": {"ωB97M-V energy in a vacuum": 700.5, "ωB97M-V SMD solvation": 442.3, "the protons' cited hydration": -1112.5, "B3LYP-D4 nuclear motion, with spin and symmetry": -7.1, "total with no outer waters": 23.3, "ωB97M-V change to the model with outer waters": -18.5, "total with 12 outer waters": 4.8}, "species": [{"species": "[Y(H₂PO₄)(H₂O)₇]²⁺", "spin": "singlet", "coordination_number": 8, "shape": "square antiprismatic", "bonds_to_the_centre": [{"donor": "phosphoryl O of H₂PO₄", "B3LYP-D4_lengths_Å": [2.289], "ωB97M-V_bond_orders": [0.44]}, {"donor": "H₂O", "B3LYP-D4_lengths_Å": [2.404, 2.406, 2.406, 2.422, 2.424, 2.425, 2.441], "ωB97M-V_bond_orders": [0.32, 0.31, 0.31, 0.3, 0.31, 0.31, 0.3]}], "ωB97M-V_charges_e": {"Y": 1.47, "H₂PO₄": -0.61, "H₂O, on average": 0.16}, "the_ligands'_movable_protons_are_on": {"phosphoryl O": 2}, "most_positive_proton": {"on": "O", "ωB97M-V_charge_e": 0.439, "B3LYP-D4_bond_length_Å": 0.973}, "ωB97M-V_levels_eV": {"highest filled": -10.897, "lowest empty": 0.319}, "ωB97M-V_dipole_D": 18.97, "ωB97M-V_SMD_solvation_energy_kJ_per_mol": -944.8, "B3LYP-D4_zero_point_energy_kJ_per_mol": 548.2, "symmetry_number": 1, "searched": {"relaxations by the learned potential": 220, "constitutions ranked by DFT": 30, "forms that DFT began to relax": 9}, "other_forms": [{"form": "[Y(H₂PO₄)(H₂O)₈]²⁺", "spin": "singlet", "shape": "tricapped trigonal prismatic", "donors": {"phosphoryl O of H₂PO₄": 1, "H₂O": 8}, "the_ligands'_movable_protons_are_on": {"phosphoryl O": 2}, "free_energy_above_it_with_no_outer_waters_kJ_per_mol": {"ωB97M-V": 11.7, "PBE0-D3(BJ)": 16.9, "r²SCAN-D4": 10.2, "LC-ωPBE-D3(BJ)": 18.7}}, {"form": "[Y(H₂PO₄)(H₂O)₆]²⁺", "spin": "singlet", "shape": "capped trigonal prismatic", "donors": {"phosphoryl O of H₂PO₄": 1, "H₂O": 6}, "the_ligands'_movable_protons_are_on": {"phosphoryl O": 2}, "free_energy_above_it_with_no_outer_waters_kJ_per_mol": {"ωB97M-V": 3.4, "PBE0-D3(BJ)": -2.5, "r²SCAN-D4": 4.8, "LC-ωPBE-D3(BJ)": -2.1}}], "B3LYP-D4_harmonic_wavenumbers_cm⁻¹": "48 54 59 61 80 97 102 112 116 120 129 135 139 141 151 153 160 162 170 174 187 205 211 238 244 250 267 278 282 286 291 294 304 316 321 326 334 357 371 394 452 459 465 468 485 496 502 504 520 546 726 820 866 874 989 1031 1071 1160 1560 1565 1568 1572 1578 1587 1610 3488 3528 3745 3750 3751 3752 3754 3756 3758 3805 3807 3829 3832 3833 3833 3834", "B3LYP-D4_atoms_Å": "Y 0.000 0.000 0.000; O 1.613 -1.358 0.892; P 3.105 -1.211 1.112; O 3.616 0.191 0.972; O 3.925 -2.124 0.099; O 3.498 -1.874 2.513; O -1.041 -2.084 0.662; O -2.173 -0.130 -1.067; O -0.584 2.165 -0.871; O -1.552 0.693 1.700; O 1.155 1.421 1.590; O 1.942 0.913 -1.164; O 0.351 -1.348 -1.962; H -1.338 2.638 -0.483; H 1.219 -1.778 -2.034; H 1.030 2.379 1.504; H -1.883 -2.060 1.145; H -2.505 -1.008 -1.315; H 2.737 0.801 -0.594; H -1.213 0.778 2.606; H 3.645 -3.055 0.059; H -2.321 0.435 -1.842; H 0.129 2.818 -0.952; H 3.004 -1.524 3.275; H -2.401 0.229 1.775; H -0.302 -2.042 -2.145; H 2.177 0.536 -2.026; H 2.124 1.262 1.544; H -0.442 -2.629 1.198", "forms_compared_with_outer_waters": {"about": "Each is from its own search, and as DFT left it. Their free energies are by ωB97M-V and the learned potential's vibrations, and are unsure by about 10 kJ/mol. ", "forms": [{"form": "[Y(H₂PO₄)(H₂O)₇]²⁺", "spin": "singlet", "shape": "dodecahedral", "donors": {"phosphoryl O of H₂PO₄": 1, "H₂O": 7}, "the_ligands'_movable_protons_are_on": {"phosphoryl O": 2}, "free_energy_kJ_per_mol": 0}, {"form": "[Y(H₂PO₄)(H₂O)₈]²⁺", "spin": "singlet", "shape": "capped square antiprismatic", "donors": {"phosphoryl O of H₂PO₄": 1, "H₂O": 8}, "the_ligands'_movable_protons_are_on": {"phosphoryl O": 2}, "free_energy_kJ_per_mol": 16}]}, "its_clusters_with_outer_waters": [{"hydrogen_bonds_given_to_the_outer_waters": 12, "hydrogen_bonds_taken_from_them": 4, "ωB97M-V_charge_on_them_e": 0.69, "B3LYP-D4_bonds_to_the_centre_Å": {"phosphoryl O of H₂PO₄": [2.256], "H₂O": [2.416, 2.433, 2.433, 2.436, 2.44, 2.441, 2.454]}, "ωB97M-V_chemical_potential_less_that_with_no_outer_waters_kJ_per_mol": -36.5}], "the_first_cluster's_B3LYP-D4_atoms_Å": "Y 0.000 0.000 0.000; O 1.649 -1.211 0.950; P 2.991 -1.183 1.646; O 3.489 0.190 2.018; O 4.108 -1.844 0.740; O 2.868 -2.100 2.940; O -1.244 -1.790 1.087; O -1.776 -0.082 -1.673; O -0.332 2.304 -0.710; O -1.761 0.973 1.338; O 1.111 1.486 1.575; O 1.813 0.440 -1.573; O 0.444 -1.993 -1.361; H -0.708 2.451 -1.607; H 0.590 -2.811 -0.832; H 1.316 2.383 1.236; H -2.194 -1.617 1.306; H -1.706 -0.836 -2.313; H 2.579 0.926 -1.161; H -2.019 1.851 1.019; H 3.897 -2.772 0.393; H -1.799 0.721 -2.249; H 0.436 2.908 -0.610; H 1.990 -2.594 2.969; H -2.592 0.466 1.500; H -0.170 -2.228 -2.091; H 2.152 -0.445 -1.785; H 1.985 1.121 1.854; H -1.229 -2.623 0.590; O 1.929 3.650 0.031; H 2.192 4.557 0.245; H 2.756 3.135 -0.122; O 3.555 -4.242 -0.138; H 3.745 -4.331 -1.085; H 2.570 -4.319 -0.059; O -1.345 -2.106 -3.408; H -0.909 -1.738 -4.224; H -2.009 -2.748 -3.700; O 0.536 -3.334 2.807; H -0.151 -2.695 2.535; H 0.175 -3.842 3.575; O 0.857 -4.244 0.220; H 0.719 -4.038 1.177; H 0.352 -5.052 0.044; O 0.972 1.237 -4.095; H 1.345 1.015 -3.209; H 1.628 1.802 -4.530; O -1.416 2.145 -3.197; H -0.598 1.921 -3.705; H -1.970 2.704 -3.762; O -0.325 -4.797 4.944; H -1.171 -5.253 4.807; H -0.462 -4.266 5.745; O -4.457 -0.578 -1.018; H -4.988 0.208 -1.217; H -3.536 -0.338 -1.275; O -0.055 -0.924 -5.452; H 0.667 -1.462 -5.810; H 0.386 -0.162 -5.004; O -3.732 -0.869 1.549; H -4.179 -0.798 0.665; H -4.412 -1.074 2.208; O 3.816 1.698 -0.262; H 4.717 1.691 -0.618; H 3.841 1.178 0.581"}, {"species": "[Y(HPO₄)(H₂O)₈]⁺", "spin": "singlet", "coordination_number": 9, "shape": "capped square antiprismatic", "bonds_to_the_centre": [{"donor": "phosphoryl O of HPO₄", "B3LYP-D4_lengths_Å": [2.269], "ωB97M-V_bond_orders": [0.48]}, {"donor": "H₂O", "B3LYP-D4_lengths_Å": [2.438, 2.447, 2.448, 2.449, 2.456, 2.487, 2.53, 2.584], "ωB97M-V_bond_orders": [0.29, 0.3, 0.28, 0.29, 0.28, 0.27, 0.25, 0.23]}], "ωB97M-V_charges_e": {"Y": 1.41, "HPO₄": -1.47, "H₂O, on average": 0.13}, "the_ligands'_movable_protons_are_on": {"phosphoryl O": 1}, "most_positive_proton": {"on": "O", "ωB97M-V_charge_e": 0.429, "B3LYP-D4_bond_length_Å": 0.97}, "ωB97M-V_levels_eV": {"highest filled": -9.814, "lowest empty": 0.398}, "ωB97M-V_dipole_D": 26.4, "ωB97M-V_SMD_solvation_energy_kJ_per_mol": -533.3, "B3LYP-D4_zero_point_energy_kJ_per_mol": 587.6, "symmetry_number": 1, "searched": {"relaxations by the learned potential": 220, "constitutions ranked by DFT": 32, "forms that DFT began to relax": 9}, "other_forms": [{"form": "[Y(HPO₄)(H₂O)₇]⁺", "spin": "singlet", "shape": "square antiprismatic", "donors": {"phosphoryl O of HPO₄": 1, "H₂O": 7}, "the_ligands'_movable_protons_are_on": {"phosphoryl O": 1}, "free_energy_above_it_with_no_outer_waters_kJ_per_mol": {"ωB97M-V": -7.6, "PBE0-D3(BJ)": -13.4, "r²SCAN-D4": -6.0, "LC-ωPBE-D3(BJ)": -14.4}}, {"form": "[Y(HPO₄)(H₂O)₆]⁺", "spin": "singlet", "shape": "capped trigonal prismatic", "donors": {"phosphoryl O of HPO₄": 1, "H₂O": 6}, "the_ligands'_movable_protons_are_on": {"phosphoryl O": 1}, "free_energy_above_it_with_no_outer_waters_kJ_per_mol": {"ωB97M-V": -4.4, "PBE0-D3(BJ)": -17.0, "r²SCAN-D4": -1.4, "LC-ωPBE-D3(BJ)": -17.7}}], "B3LYP-D4_harmonic_wavenumbers_cm⁻¹": "23 62 72 78 89 99 100 114 118 128 130 133 147 156 162 165 167 185 191 194 201 206 210 220 222 233 241 250 250 267 269 276 288 321 323 328 348 375 388 395 409 411 424 461 472 479 487 493 512 521 526 546 562 586 778 813 896 938 966 1005 1038 1106 1549 1555 1556 1558 1567 1604 1608 1618 3193 3346 3403 3730 3755 3756 3757 3762 3768 3803 3811 3814 3822 3835 3836 3838 3841", "B3LYP-D4_atoms_Å": "Y 0.000 0.000 0.000; O 0.911 -1.826 -0.993; P 0.439 -2.495 -2.301; O 1.181 -3.937 -2.404; O -1.044 -2.839 -2.202; O 0.830 -1.651 -3.501; O -1.974 0.487 1.363; O 0.818 0.758 -2.271; O 0.554 1.617 1.806; O 0.609 -1.203 2.031; O 2.428 0.266 0.183; O -1.800 -0.251 -1.638; O -1.420 -2.111 0.450; O -0.614 2.306 -0.581; H 2.132 -3.863 -2.584; H -2.835 0.444 0.917; H -1.950 1.350 1.804; H 1.708 1.140 -2.239; H 0.897 -0.062 -2.835; H 1.222 1.347 2.455; H 0.824 2.499 1.504; H 0.146 -2.056 1.969; H 1.550 -1.417 2.135; H 2.908 -0.143 -0.555; H 2.783 1.166 0.261; H -1.729 0.344 -2.401; H -1.748 -1.169 -2.007; H -2.357 -1.981 0.663; H -1.406 -2.582 -0.418; H -1.435 2.673 -0.217; H -0.665 2.430 -1.542", "forms_compared_with_outer_waters": {"about": "Each is from its own search, and as DFT left it. Their free energies are by ωB97M-V and the learned potential's vibrations, and are unsure by about 10 kJ/mol. ", "forms": [{"form": "[Y(HPO₄)(H₂O)₇]⁺", "spin": "singlet", "shape": "dodecahedral", "donors": {"phosphoryl O of HPO₄": 1, "H₂O": 7}, "the_ligands'_movable_protons_are_on": {"phosphoryl O": 1}, "free_energy_kJ_per_mol": 0}, {"form": "[Y(HPO₄)(H₂O)₇]⁺", "spin": "singlet", "shape": "square antiprismatic", "donors": {"phosphoryl O of HPO₄": 1, "H₂O": 7}, "the_ligands'_movable_protons_are_on": {"phosphoryl O": 1}, "free_energy_kJ_per_mol": 3}]}, "its_clusters_with_outer_waters": [{"its_form_in_this_cluster": {"form": "[Y(HPO₄)(H₂O)₇]⁺", "spin": "singlet", "shape": "dodecahedral", "donors": {"phosphoryl O of HPO₄": 1, "H₂O": 7}, "the_ligands'_movable_protons_are_on": {"phosphoryl O": 1}}, "hydrogen_bonds_given_to_the_outer_waters": 9, "hydrogen_bonds_taken_from_them": 8, "ωB97M-V_charge_on_them_e": 0.15, "B3LYP-D4_bonds_to_the_centre_Å": {"phosphoryl O of HPO₄": [2.322], "H₂O": [2.375, 2.376, 2.402, 2.427, 2.436, 2.439, 2.495]}, "ωB97M-V_chemical_potential_less_that_with_no_outer_waters_kJ_per_mol": -53.0}], "the_first_cluster's_B3LYP-D4_atoms_Å": "Y 0.000 0.000 0.000; O 0.945 -1.573 -1.422; P 1.086 -1.625 -2.956; O 1.678 -3.065 -3.341; O -0.284 -1.553 -3.624; O 2.065 -0.540 -3.410; O -1.803 0.499 1.463; O 1.889 0.971 -1.192; O 0.926 1.605 1.586; O 1.236 -1.201 1.673; O 4.074 -0.353 0.010; O -1.572 -0.016 -1.849; O -1.179 -2.040 0.312; O -0.564 2.363 -0.570; H 2.610 -3.239 -2.984; H -2.731 0.176 1.313; H -1.874 1.391 1.834; H 1.973 1.932 -1.277; H 2.020 0.573 -2.097; H 1.814 1.407 1.966; H 0.982 2.490 1.194; H 1.698 -1.978 1.278; H 1.941 -0.702 2.141; H 3.760 -1.268 0.113; H 3.302 0.124 -0.370; H -1.675 0.859 -2.291; H -1.196 -0.604 -2.561; H -1.815 -2.271 1.031; H -1.457 -2.533 -0.499; H -1.313 2.720 -0.069; H -0.795 2.502 -1.517; O -0.650 0.719 -5.187; H -0.558 -0.121 -4.677; H 0.271 0.902 -5.484; O 2.087 0.863 -5.696; H 2.138 0.335 -4.855; H 2.524 1.704 -5.492; O -3.976 -1.340 -1.534; H -3.173 -0.788 -1.684; H -3.622 -2.245 -1.593; O 4.726 -0.850 -2.760; H 3.791 -0.704 -3.046; H 4.715 -0.587 -1.818; O -4.246 -0.562 1.033; H -5.077 -0.090 1.187; H -4.255 -0.863 0.084; O 4.045 -3.476 -2.278; H 3.719 -3.414 -1.355; H 4.436 -2.585 -2.457; O -1.382 2.369 -3.204; H -2.180 2.848 -3.476; H -1.090 1.838 -3.999; O -1.855 -3.356 -2.017; H -1.229 -4.115 -1.978; H -1.428 -2.754 -2.665; O -3.020 -2.691 2.237; H -2.722 -2.473 3.133; H -3.606 -1.945 1.971; O 2.508 -3.078 0.102; H 2.153 -3.969 0.245; H 1.885 -2.633 -0.537; O 3.242 0.519 2.475; H 3.851 0.612 3.222; H 3.776 0.259 1.686; O 0.267 -5.178 -2.062; H 0.661 -5.247 -1.179; H 0.806 -4.495 -2.518"}], "run_times": ["a search by a learned potential (OrbMol-v2, with a cheap continuum), with single points and forces by B3LYP-D4 in C-PCM water in PySCF, 2 runs (31 to 32 atoms): 915 to 1,114 s each on 16 vCPUs (AMD EPYC).", "relaxation of the likeliest forms by B3LYP-D4 in C-PCM water, in PySCF, 2 runs (31 to 32 atoms): 1,319 to 1,419 s each on 16 vCPUs (AMD EPYC).", "a search by a learned potential (OrbMol-v2, with a cheap continuum), with single points by B3LYP-D4 in C-PCM water in PySCF (3 atoms): 18 s on 8 vCPUs (AMD EPYC).", "relaxation of the likeliest forms by B3LYP-D4 in C-PCM water, in PySCF (3 atoms): 17 s on 4 vCPUs (AMD EPYC).", "vibrations by B3LYP-D4 in C-PCM water, in PySCF (3 atoms): 5 s on 4 vCPUs (AMD EPYC).", "def2-TZVPD single points in PySCF, in four functionals in SMD water, and in ωB97M-V also in C-PCM and a vacuum, 4 runs (3 to 26 atoms): 11 to 1,234 s each on 4 vCPUs (AMD EPYC).", "def2-TZVPD single points in PySCF, in four functionals in SMD water, and in ωB97M-V also in C-PCM and a vacuum, 5 runs (28 to 32 atoms): 605 to 958 s each on 8 vCPUs (AMD EPYC).", "vibrations by B3LYP-D4 in C-PCM water, in PySCF, 4 runs (25 to 29 atoms): 1,275 to 1,582 s each on 16 vCPUs (AMD EPYC).", "vibrations by B3LYP-D4 in C-PCM water, in PySCF, 2 runs (31 to 32 atoms): 1,078 to 1,261 s each on 32 vCPUs (AMD EPYC, Intel Xeon).", "a search of outer waters by a learned potential (OrbMol-v2, with a cheap continuum), 4 runs (64 to 68 atoms): 1,211 to 1,547 s each on 32 vCPUs (AMD EPYC, Intel Xeon).", "relaxation with outer waters by B3LYP-D4 in C-PCM water, in PySCF, 4 runs (64 to 68 atoms): 751 to 2,177 s each on 32 vCPUs (AMD EPYC, Intel Xeon).", "def2-TZVPD single points in PySCF, in three functionals in SMD water, 4 runs (64 to 68 atoms): 1,121 to 1,879 s each on 32 vCPUs (AMD EPYC).", "vibrations with outer waters by B3LYP-D4 in C-PCM water, in PySCF, 8 runs (65 to 67 atoms): 2,964 to 7,270 s each on 32 vCPUs (AMD EPYC, Intel Xeon)."]}